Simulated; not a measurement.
{"film": "amorphous In–Ga–Zn oxide (In:Ga:Zn = 3:2:1)", "defect": "one H in an oxygen vacancy", "method": "Plane-wave PAW DFT in VASP 6.6.1, with the potentials In_d, Ga_d_GW, Zn, O and H, at 450 eV, in a periodic amorphous cell of about 72 metal atoms, made self-consistent at the one k-point (¼, ¼, ¼). Each run begins with a rough one in PBEsol, which in a charged cell gives a BRMIX warning, as it starts from neutral atoms. Every run is a single point at a structure that r²SCAN relaxed in our DFT code, in a cell that a learned potential had quenched. A defect's structure is a minimum from a search about one site. It needn't be the lowest there, nor its charge the stable one. The cell has one defect for about 100 O, and a uniform background cancels any charge. Its O are matched to the perfect film's by the least movement, which also names any vacant site, and a distance from the defect is from the nearest of that site and its H. r²SCAN and LAK are meta-GGAs, and HSE06 is a screened hybrid. A quadrupole coupling, as NMR sees it, is C_Q = eQV_zz/h, where V_zz is the largest principal value in size of the electric field gradient at the nucleus, with the atoms at rest and no spin. η is that tensor's asymmetry, from 0 to 1, and near 1 the sign of C_Q means little. Q is 2.85783 for ²H, −25.58 for ¹⁷O, 772 for ¹¹⁵In, 107 for ⁷¹Ga and 122 for ⁶⁷Zn, in mb (Pyykkö, Mol. Phys. 116, 1328, 2018), the last good to 8%. The cores are frozen, so their polarisation is left out. The atoms described are any H, any hydroxyl's O, the nearest metal to any H on metal and, where electrons are trapped, the nearby metal or pair of metals whose spheres gain most s electrons in r²SCAN. Beside an H, those must also match the metals that hold the electrons in our DFT code. If that leaves no O or no metal, the most changed one is added, which is that within 4 Å whose 1s level the defect moves most, up or down. In, Ga and Zn count as bonded to O within 2.65, 2.35 and 2.5 Å, and to H within 2.45, 2.2 and 2.25, and H to O within 1.3.", "film's_making": "The film is modelled by 8 cubic, periodic and stoichiometric cells of 174 atoms, with no surface and no hydrogen of their own. A learned potential cooled each from a melt, at 10 K/ps from 1,900 to 700 K, at no pressure. r²SCAN relaxed the cells to zero pressure, though a cube keeps a shear stress of about 1 GPa, and aged them: it put a vacancy (neutral, and +2) or a proton at each O, or a hydride beside each metal atom, relaxed, undid that and relaxed again, and kept any form that was over 0.04 eV lower with no O–O or metal–metal bond. A wider search can still find lower ones. A sputtered or ALD film isn't made so, and its structure may differ.", "known_errors": "Against PySCF's r²SCAN with all electrons in 11 small molecules, the gradients at In, Ga and Zn were on average 10 to 12% too small with the usual potentials, and 2 to 4% with semicore ones, which free the next s and p shells. With either they were about 4% too small at O, and 3% too large at H. In four cells of amorphous InGaZnO₄, semicore potentials raised In's by 10%, Ga's by 9% and Zn's by 4%. No value here is corrected for that. In five defects' cells with the usual potentials, a cutoff of 600 eV or four k-points moved an element's in r²SCAN by under 1% on average. No larger cell was tried, and no second code has repeated a film.", "lab_check": "Against seven measured couplings of Zn, Ga and O in crystalline oxides and hydroxides, r²SCAN's median miss was 20%, which misses our bar of 15%, LAK's 20% and HSE06's 18%. r²SCAN's were 20 to 26% too small at three Ga, 43% at the one Zn, and up to 17% too large at three O. With semicore potentials, which we tried afterwards, its median miss was 18%. We found none at In or H, or in a film.", "series": "Quadrupole couplings: single H atoms in oxygen vacancies in amorphous In–Ga–Zn oxide (In:Ga:Zn = 3:2:1)", "cell": {"name": "cell 4, site 167", "atoms_with_no_defect": "In36 Ga24 Zn12 O102", "side_Å": 13.03, "film's_density_g/cm³": 6.15}, "charge": "−1", "hydrogen_is": "H on metal", "metals_about_the_vacant_site_in_the_perfect_film": "In2GaZn", "atoms_within_4_Å_of_the_defect_or_described_below,_by_their_numbers_in_this_cell,_xyz_in_Å": "the vacant site: -1.30 0.37 -0.11; H 173: 0.00 0.00 0.00; Ga 43: -1.79 1.55 0.83; In 21: 0.43 1.00 -1.39; In 10: -3.26 0.15 -0.84; O 94: -0.45 2.71 -0.07; O 121: 0.57 -2.57 0.19; O 163: -1.48 0.94 2.57; O 138: 2.39 1.25 -0.68; O 156: -2.56 -1.93 0.94; Zn 65: 1.56 -1.79 1.62; Zn 63: -1.31 -2.55 -0.41; O 159: -0.22 -0.34 -2.92; O 105: -2.68 -1.65 -1.84; O 112: -2.76 1.52 -2.50; Zn 60: -1.74 -1.16 2.46; O 154: 1.27 1.86 2.13; Ga 56: 2.65 1.21 1.15; O 129: 0.12 -1.36 2.92; O 165: -2.79 3.16 1.08; O 160: -4.60 0.80 1.00; O 133: 3.09 -0.49 1.65; O 80: 2.26 -1.75 -2.13; Ga 59: 1.24 -3.10 -1.43; Zn 69: -1.31 1.22 -3.73; In 3: 0.43 0.68 3.69; O 93: 0.42 2.28 -3.10; In 17: -1.73 4.24 -0.77", "about_this_form": ["In r²SCAN this form's highest filled level lies over the conduction edge or within 0.3 eV of it, so in a larger cell the band may take its electrons.", "Its H is bonded as at charge +1, and metals nearby trap the two further electrons. Except in Ga-rich films with no In, such forms nearly always lie over their site's form at +1 in HSE06, even with the Fermi level at the conduction edge."], "nuclei": [{"nucleus": "²H of atom 173", "is": "an H on metal", "neighbours_(and_how_many_O_each_metal_has)": "In at 1.77 Å (4 O); nearest O at 2.64 and 2.75 Å", "C_Q_MHz": {"r²SCAN": 0.051, "LAK": 0.053, "HSE06": 0.051}, "η": {"r²SCAN": 0.03, "LAK": 0.03, "HSE06": 0.03}}, {"nucleus": "¹⁷O of atom 160", "is": "the most changed O within 4 Å", "neighbours_(and_how_many_O_each_metal_has)": "In at 2.06 Å (6 O), In at 2.13 Å (5 O), Zn at 2.14 Å (5 O), In at 2.37 Å (4 O)", "from_the_defect_Å": 3.51, "in_the_perfect_film": "Zn at 2.12 Å (5 O), In at 2.13 Å (6 O), In at 2.16 Å (5 O), In at 2.24 Å (5 O)", "moved_from_there_Å": 0.21, "in_the_perfect_film_in_r²SCAN": {"C_Q_MHz": 3.29, "η": 0.72}, "C_Q_MHz": {"r²SCAN": -2.89, "LAK": -2.77, "HSE06": -3.1}, "η": {"r²SCAN": 0.34, "LAK": 0.31, "HSE06": 0.29}}, {"nucleus": "¹¹⁵In of atom 21", "is": "the nearest metal to an H on metal", "neighbours": "O at 2.10, 2.13, 2.14 and 2.34 Å; H at 1.77 Å; nearest metal Zn at 2.93 Å", "from_the_defect_Å": 1.77, "in_the_perfect_film": "O at 2.05, 2.09, 2.11, 2.17 and 2.27 Å; nearest metal Zn at 2.84 Å", "moved_from_there_Å": 0.21, "in_the_perfect_film_in_r²SCAN": {"C_Q_MHz": 151, "η": 0.73}, "C_Q_MHz": {"r²SCAN": 377, "LAK": 374, "HSE06": -394}, "η": {"r²SCAN": 0.99, "LAK": 0.99, "HSE06": 0.99}}, {"nucleus": "⁷¹Ga of atom 43", "is": "a metal with a share of the trapped electrons", "neighbours": "O at 1.88, 1.91 and 1.98 Å; nearest metal In at 2.63 Å", "from_the_defect_Å": 1.59, "in_the_perfect_film": "O at 1.83, 1.91, 1.93, 1.93 and 2.22 Å; nearest metal In at 3.05 Å", "moved_from_there_Å": 0.75, "s_electrons_gained_in_r²SCAN": 0.14, "in_the_perfect_film_in_r²SCAN": {"C_Q_MHz": -24.1, "η": 0.83}, "C_Q_MHz": {"r²SCAN": 19.0, "LAK": 20.3, "HSE06": 19.9}, "η": {"r²SCAN": 0.73, "LAK": 0.84, "HSE06": 0.75}}, {"nucleus": "¹¹⁵In of atom 10", "is": "a metal with a share of the trapped electrons", "neighbours": "O at 2.14, 2.17, 2.21 and 2.37 Å; nearest metal Ga at 2.63 Å", "from_the_defect_Å": 2.1, "in_the_perfect_film": "O at 2.11, 2.13, 2.16, 2.16 and 2.21 Å; nearest metal Zn at 3.03 Å", "moved_from_there_Å": 0.12, "s_electrons_gained_in_r²SCAN": 0.13, "in_the_perfect_film_in_r²SCAN": {"C_Q_MHz": 122, "η": 0.91}, "C_Q_MHz": {"r²SCAN": -301, "LAK": -316, "HSE06": -323}, "η": {"r²SCAN": 0.43, "LAK": 0.41, "HSE06": 0.42}}], "other_atoms_within_4_Å": {"columns": "the atom (and its neighbours), its distance from the defect in Å, C_Q in MHz in the perfect film in r²SCAN, the same here in r²SCAN, LAK and HSE06, and η here in r²SCAN", "rows": ["O 94 (In3Ga) 2.49 1.31 -2.12 -1.98 -2.16 0.81", "O 121 (GaZn2) 2.64 5.30 5.35 5.01 5.48 0.41", "O 163 (In2GaZn) 2.75 -2.78 -3.82 -3.60 -3.92 0.38", "O 138 (In3Ga, was In2Ga) 2.78 3.27 -1.86 -1.78 -1.92 0.91", "O 156 (GaZn2) 2.83 -3.85 -3.44 -3.27 -3.61 0.67", "Zn 65 (4 O) 2.88 -15.3 -15.2 -15.3 -15.9 0.60", "Zn 63 (5 O) 2.90 -27.3 30.3 31.0 30.6 0.50", "O 159 (In3Zn) 2.95 -2.60 2.62 2.44 2.80 0.72", "O 105 (In3Zn) 3.00 2.84 2.64 2.40 2.83 0.90", "O 112 (InGaZn) 3.02 4.30 4.28 3.93 4.47 0.56", "Zn 60 (4 O) 3.03 32.1 29.9 30.5 30.3 0.58", "O 154 (In2Ga, was In2Ga2) 3.10 2.52 5.54 5.15 5.80 0.36", "Ga 56 (4 O) 3.14 -11.3 15.2 15.2 15.9 0.20", "O 129 (In2Zn2) 3.23 2.53 2.67 2.55 2.77 0.45", "O 165 (InGa2Zn) 3.38 -1.22 1.39 -1.24 1.49 0.95", "O 133 (Ga2Zn) 3.53 5.40 5.44 5.18 5.60 0.34", "O 80 (In2Ga) 3.57 5.32 5.58 5.21 5.81 0.60", "Ga 59 (4 O) 3.63 -10.8 -10.4 -10.4 -10.9 0.18", "Zn 69 (5 O) 3.72 8.6 6.6 6.8 7.0 0.46", "In 3 (6 O) 3.78 -236 199 199 208 0.95", "O 93 (In3Zn) 3.87 5.32 5.24 4.92 5.47 0.20", "In 17 (5 O) 3.94 212 198 194 209 0.57"]}, "run_times": ["r²SCAN ground state, with core levels and field gradients, in VASP, 2 runs (174 atoms): 548 to 578 s each on 16 vCPUs (AMD EPYC).", "LAK ground state, with core levels and field gradients, in VASP (174 atoms): 652 s on 16 vCPUs (AMD EPYC).", "HSE06 ground state, with core levels and field gradients, in VASP (174 atoms): 4,735 s on 16 vCPUs (AMD EPYC)."]}